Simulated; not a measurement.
{"formula": "Rb3Ac3NpS8", "space_group": "R-3m", "property": "band gap", "method": {"name": "HSE06, without phonons or spin–orbit coupling", "program": "dft", "known_error": "We have no test on such magnets, and in our tests on four magnetic dioxides of actinides HSE06 missed the measured gap by 0.3 eV on average."}, "notes": ["The least direct gap is taken within one spin.", "Spin–orbit coupling, which is left out, splits a partly filled f shell, and may change this gap markedly.", "Coordinates of k are in the reciprocal axes of the conventional cell.", "The remaining notes are on the crystal's structure and ground state.", "A partly filled 5f shell has several states in r²SCAN, and a calculation can end in one that is up to 0.1 eV per atom above the lowest, with another gap and another ranking of the magnetic orders.", "The ground state's moments on neptunium are the spins alone, without the orbital moments that spin–orbit coupling brings. The real moments on neptunium, and their order, may be quite different, or they may vanish.", "r²SCAN puts the filled 5f levels of neptunium too high and the empty ones too low, so the real gap may be much wider than r²SCAN's.", "r²SCAN+rVV10 can choose the wrong magnetic order, or give one to a crystal that really has none."], "caution": "Some of these results are doubtful; see the notes after them.", "values": {"band_gap_eV": 2.71, "gap_type": "indirect", "valence_top_at": "Γ", "conduction_bottom_at": "zone-boundary point k = (0, 0.5, 1)", "least_direct_gap_eV": 2.96, "least_direct_gap_at": "zone-boundary point k = (0, 0, 1.5)", "band_gap_with_spin_orbit_eV": null}, "structure": {"cell": {"a": 8.684, "c": 23.098}, "sites": [["Rb", "9d", 0.5, 0, 0.5], ["Ac", "9e", 0.5, 0, 0], ["Np", "3a", 0, 0, 0], ["S", "6c", 0, 0, 0.2642], ["S", "18h", 0.1531, 0.8469, 0.0642]], "relaxed_in": "r²SCAN+rVV10", "starting_structure": "a calculated one from the Alexandria database"}, "ground_state": {"method": "r²SCAN+rVV10", "program": "dft", "energy_above_hull_meV_per_atom": 44, "band_gap_eV": 1.34, "band_gap_with_spin_orbit_eV": 1.21, "magnetic_order": "ferromagnetic", "kind_of_order_is_decided_in_this_method": false}, "notes_on_the_results": {"notes": ["Both edges belong to the majority spin.", "HSE06's state is the lower of two that were found with the d or f orbitals filled differently, by 56 meV per atom.", "HSE06 with spin–orbit coupling isn't set up here for magnets. The change that the coupling makes in r²SCAN+rVV10 would leave a gap of 2.58 eV, but what it does to this partly filled shell there needn't hold in HSE06.", "The remaining notes are on the crystal's structure and ground state.", "The magnetic order is undecided, since the lowest states are too close to rank with confidence."]}, "run_times": {"this_property": ["HSE06 single point with band energies, 2 runs (15 atoms, 16 k-points, bands at 4 k-points, spin-polarised): 4.5 to 5.2 min each on 32 vCPUs (Intel Xeon).", "PBEsol+U single point, 2 runs (15 atoms, 9 k-points, spin-polarised): 25 to 31 s each on 4 vCPUs (Intel Xeon).", "PBEsol+U search for the lowest filling of the orbitals (15 atoms, 9 k-points, spin-polarised, light settings): 1.9 min on 4 vCPUs (Intel Xeon).", "Together these used 5.4 vCPU-hours."]}}